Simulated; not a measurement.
{"material": "amorphous LaAlO₃", "defect": "Si in place of Al", "method": "These results are calculated by density functional theory, in the hybrid HSE06 unless a key names another functional. The film is modelled by 6 periodic cells, with no surface, which were chosen from 8 for a low energy and a wide gap. First the learned potential PET-MAD-S 1.6 quenched them from the melt at about 60 K/ps, with springs to keep hot anions from pairing. r²SCAN then aged each by keeping whichever of over 100 local disturbances lowered it, and r²SCAN+rVV10 relaxed it to zero stress. Plain r²SCAN then relaxed its atoms once more. Each site is a random Al atom of a cell. The film only relaxes about the defect, and isn't melted or annealed with it, so an impurity that was there during growth may be bonded otherwise. Our plane-wave PAW DFT code relaxed each charge at fixed volume and spin, first in r²SCAN (500 eV) from distorted starts and from the neighbouring charges' structures, and then in HSE06 (450 eV) from the best of those, at the k-point (¼, ¼, ¼), with Γ too for the band edges. Spin–orbit coupling and zero-point motion are left out. Charged cells have Kumagai and Oba's correction, and vertical levels that of Gake et al., both in our own code, with the film's dielectric constants from perturbation theory in r²SCAN, at Γ in one to three of its cells.", "known_error": "In our tests, mostly on vacancies, H and main-group guests in oxides and nitrides, a site's thermodynamic level in HSE06 moved by 0.05 eV in VASP at the same structures (root mean square), by 0.2 in a cell four times as large, and by 0.2 with 60% more starts, which moved a mean of six sites by 0.1. Most hardly moved, and a few by 1 eV or more. Those starts moved HSE06's vertical levels by 0.4 eV, and formation energies in both HSE06 and r²SCAN by 0.2, apart from two sites in Si₃N₄. Where we compared them, HSE06's gaps of such cells lay from about 1.5 eV under measured ones (SiO₂ and AlN) to about 1 over (Nb₂O₅), so whether a level near an edge is in a real film's gap isn't settled.", "check_against_measurements": "In HSE06, eleven vertical levels in amorphous oxides were 0.9 eV from measured absorption, photoemission and detrapping energies (root mean square), which misses our bar of 0.6, though an absorption also has the attraction that these leave out. The error in a change was 1.2 eV, against 2.1 for predicting none. HSE06's thermodynamic levels in two silicate glasses failed against redox potentials in melts: under 80% of pairs were in order, and changes were worse than predicting none. A melt compensates each charge and these cells don't, and the errors follow the defect's charge, by about 1 eV for each unit.", "definitions": "A level is the Fermi level at which two relaxed charges are equal in energy, whatever barrier lies between them. A vertical level keeps the atoms of its first charge, and has no attraction between electron and hole. Each method's edges are its own highest filled and lowest empty levels of the same cell with nothing added. They can be tail states, and they and the film's own traps can lie on the miscoordinated atoms that a fast quench leaves. U is the level at which a charge gains an electron less that at which it loses one. It is given only at sites where every carrier is on or beside the defect, and the spin on the Si changes in both steps with no bond between anions made or broken, so its mean needn't be the difference of the mean levels. A carrier counts as spread if under about half of it lies in a sphere of 15 atoms' volume. So small a cell can't hold a shallow, hydrogen-like state. A state with no unpaired electron is spin-restricted. Each method has its own state of each charge, which is the lowest that it found, except that one with a spread carrier has to be 0.7 eV lower to count, and one with a carrier trapped elsewhere 0.5 eV. Charges that weren't tried can be lower, as the film itself can trap further carriers. A bond is any contact within 0.45 Å of the covalent radii's sum that no third atom bridges at over 80°. Formation energies have the Fermi level at the method's own valence edge, and exchange atoms with Si and fcc Al. They leave out what the glass itself gained, where undoing the defect shows a gain. If the Si held all the change, its formal valence would be the charge plus 3. An atom's spin or share is that in its Voronoi cell.", "charges_tried": ["+1", "0", "−1"], "site": "3 of 6", "place_angstrom": [6.02, 2.15, 4.17], "bonds_of_the_Al_that_was_there_in_r2scan": "O at 1.71, O at 1.72, O at 1.76, O at 1.77 Å", "the_host_cells_atoms_by_number_of_bonds_in_r2scan": {"Al": {"4": 19, "5": 2}, "La": {"6": 5, "7": 14, "8": 1, "9": 1}, "O": {"3": 23, "4": 38, "5": 2}}, "structure_before_relaxing_made_from_the_r2scan_host": {"lattice_angstrom": [[11.332, 0.289, -0.009], [0.288, 11.696, -0.043], [-0.014, -0.048, 11.391]], "positions_angstrom": {"Al1": [4.22, 6.89, 7.41], "Al2": [6.36, 9.76, 7.39], "Al3": [9.14, 10.61, 2.64], "Al4": [6.61, 5.69, 11.42], "Al5": [5.39, 3.03, 1.18], "Al6": [9.27, 9.07, 5.25], "Al7": [6.73, 0.78, 8.24], "Al8": [10.69, 9.24, 0.41], "Al9": [2.46, 10.74, 2.76], "Al10": [7.41, 11.11, 5.25], "Al11": [1.83, 2.21, 9.28], "Al12": [9.64, 5.77, 4.71], "Al13": [2.27, 3.76, 0.57], "Al14": [2.52, 9.67, 0.08], "Al15": [8.37, 2.14, 6.21], "Al16": [7.69, 10.4, 10.29], "Al17": [0.33, 8.42, 3.4], "Al18": [1.83, 5.72, 2.81], "Al19": [10.42, 1.6, 8.35], "Al20": [4.08, 7.48, 1.73], "La21": [7.16, 7.53, 2.71], "La22": [0.74, 7.24, 6.71], "La23": [10.28, 5.28, 1.05], "La24": [4.07, 8.84, 4.82], "La25": [1.41, 10.44, 8.62], "La26": [11.18, 1.09, 0.65], "La27": [5.16, 8.24, 10.09], "La28": [1.58, 6.44, 10.12], "La29": [5.7, 11.02, 2.06], "La30": [7.32, 6.85, 6.57], "La31": [8.86, 7.44, 9.9], "La32": [4.57, 4.0, 8.62], "La33": [3.71, 0.55, 6.22], "La34": [1.33, 3.65, 6.16], "La35": [4.19, 0.34, 10.24], "La36": [10.05, 4.83, 7.87], "La37": [11.36, 0.13, 5.2], "La38": [4.44, 5.01, 4.81], "La39": [2.5, 2.06, 3.14], "La40": [8.19, 2.7, 10.36], "La41": [8.75, 2.63, 3.09], "O42": [0.9, 5.41, 8.15], "O43": [11.14, 5.66, 5.6], "O44": [5.4, 5.62, 7.05], "O45": [6.68, 6.4, 9.81], "O46": [0.99, 8.23, 8.74], "O47": [1.59, 5.32, 1.06], "O48": [2.4, 3.65, 10.2], "O49": [7.17, 2.9, 5.22], "O50": [5.68, 11.31, 8.11], "O51": [2.44, 10.52, 6.48], "O52": [1.12, 2.66, 1.25], "O53": [5.78, 10.42, 5.69], "O54": [2.11, 4.34, 3.9], "O55": [7.66, 9.73, 2.36], "O56": [4.38, 2.38, 4.61], "O57": [1.89, 9.23, 3.41], "O58": [7.91, 9.44, 6.34], "O59": [3.21, 10.84, 1.17], "O60": [9.77, 1.91, 5.15], "O61": [5.22, 8.37, 7.45], "O62": [3.37, 9.92, 9.95], "O63": [4.96, 8.77, 2.56], "O64": [3.75, 3.53, 1.46], "O65": [8.91, 7.47, 4.58], "O66": [0.89, 0.22, 2.89], "O67": [9.0, 2.55, 7.82], "O68": [10.5, 9.46, 2.22], "O69": [1.67, 1.52, 5.32], "O70": [3.71, 6.55, 9.04], "O71": [6.22, 3.98, 11.37], "O72": [3.38, 6.54, 3.02], "O73": [3.4, 4.09, 6.66], "O74": [10.83, 7.5, 11.33], "O75": [9.23, 0.47, 2.06], "O76": [9.17, 9.74, -0.37], "O77": [10.13, 1.41, 10.04], "O78": [1.7, 0.75, 10.23], "O79": [11.07, 11.86, 7.42], "O80": [11.04, 9.12, 5.07], "O81": [8.59, 5.1, 5.97], "O82": [5.89, 6.99, 4.61], "O83": [8.08, 6.33, 0.85], "O84": [9.42, 4.93, 10.08], "O85": [7.49, 0.6, 6.64], "O86": [9.46, 3.07, 0.93], "O87": [0.76, 9.86, 11.37], "O88": [0.43, 2.48, 8.23], "O89": [7.25, 9.23, 8.97], "O90": [6.58, 0.5, 3.95], "O91": [6.18, 2.37, 8.69], "O92": [3.1, 7.04, 6.08], "O93": [3.8, 11.29, 3.76], "O94": [7.56, 0.32, 9.71], "O95": [3.06, 8.03, 0.41], "O96": [5.42, 6.73, 0.87], "O97": [9.02, 10.65, 4.44], "O98": [5.25, 1.35, 0.69], "O99": [0.45, 6.73, 3.13], "O100": [9.46, 4.92, 3.2], "O101": [3.29, 1.79, 8.36], "O102": [9.52, 7.13, 7.76], "O103": [6.15, 10.3, -0.23], "O104": [6.32, 3.06, 2.68], "Si105": [6.02, 2.15, 4.17]}}, "gap_in_hse06_ev": 5.32, "gap_in_r2scan_ev": 4.25, "levels": [{"charges": "+1/0", "above_valence_edge_in_hse06_ev": 5.04, "below_conduction_edge_in_hse06_ev": 0.29, "above_valence_edge_in_r2scan_ev": 4.14, "notes_on_hse06": ["Here a carrier lies mainly on the film's atoms beyond the defect's first neighbours at charge 0, in a trap that the film has anyway or that the defect made."]}, {"charges": "0/−1", "above_valence_edge_in_hse06_ev": 4.37, "below_conduction_edge_in_hse06_ev": 0.95, "above_valence_edge_in_r2scan_ev": 3.33, "notes_on_hse06": ["Here a carrier lies mainly on the film's atoms beyond the defect's first neighbours at charge 0, in a trap that the film has anyway or that the defect made."]}, {"charges": "+1/−1", "above_valence_edge_in_hse06_ev": 4.7, "below_conduction_edge_in_hse06_ev": 0.62, "above_valence_edge_in_r2scan_ev": 3.73}], "vertical_levels": [{"from_charge": "−1", "to_charge": "0", "above_valence_edge_in_hse06_ev": 2.07, "below_conduction_edge_in_hse06_ev": 3.25}], "states_in_hse06": [{"charge": "+1", "unpaired_electrons": 0, "lowest_of_the_charges_tried_at_fermi_levels": "below 4.70 eV", "formation_energy_in_r2scan_ev": -2.21, "correction_included_in_hse06_ev": 0.13, "bonds_of_the_added_Si": "O at 1.60, O at 1.61, O at 1.64, O at 1.65 Å", "unpaired_electrons_tried_in_either_method": [0], "starts": {"HSE06": 1, "r²SCAN": 7}, "largest_force_ev_per_angstrom": 0.047, "relaxed_positions_of_atoms_that_moved_over_0.15_angstrom": {"O52": [1.28, 2.56, 1.24], "O56": [4.58, 2.37, 4.59], "O71": [6.33, 3.96, 11.51], "O104": [6.36, 2.88, 2.73]}}, {"charge": "0", "unpaired_electrons": 1, "carriers": "some trapped elsewhere in the film", "formation_energy_in_r2scan_ev": 1.94, "bonds_of_the_added_Si": "O at 1.60, O at 1.62, O at 1.64, O at 1.64 Å", "atoms_with_most_spin": [{"atom": "La39", "spin": 0.18, "from_the_added_atom_angstrom": 3.8, "bonds": "O at 2.31, O at 2.42, O at 2.43, O at 2.44, O at 2.61, O at 2.64, O at 2.86 Å"}, {"atom": "La41", "spin": 0.17, "from_the_added_atom_angstrom": 3.1, "bonds": "O at 2.30, O at 2.38, O at 2.41, O at 2.42, O at 2.63, O at 2.74 Å"}], "other_minima": [{"uncorrected_energy_over_this_in_hse06_ev": 0.08, "unpaired_electrons": 1}, {"uncorrected_energy_over_this_in_hse06_ev": 0.42, "unpaired_electrons": 1}], "unpaired_electrons_tried_in_either_method": [1], "starts": {"HSE06": 3, "r²SCAN": 13}, "largest_force_ev_per_angstrom": 0.026, "relaxed_positions_of_atoms_that_moved_over_0.15_angstrom": {"La41": [8.97, 2.67, 3.13], "O52": [1.38, 2.46, 1.08], "O56": [4.56, 2.36, 4.57], "O71": [6.34, 3.98, 11.52], "O100": [9.27, 5.06, 3.18], "O104": [6.37, 2.88, 2.73]}}, {"charge": "−1", "unpaired_electrons": 0, "carriers": "on or beside the defect", "lowest_of_the_charges_tried_at_fermi_levels": "above 4.70 eV", "formation_energy_in_r2scan_ev": 5.26, "correction_included_in_hse06_ev": 0.06, "bonds_of_the_added_Si": "O at 1.67, O at 1.69, O at 1.74, La at 2.96 Å", "other_minima": [{"uncorrected_energy_over_this_in_hse06_ev": 0.38, "unpaired_electrons": 2, "carriers": "some trapped elsewhere in the film"}], "unpaired_electrons_tried_in_either_method": [0, 2], "starts": {"HSE06": 2, "r²SCAN": 32}, "largest_force_ev_per_angstrom": 0.016, "relaxed_positions_of_atoms_that_moved_over_0.15_angstrom": {"Al4": [6.64, 5.84, 11.26], "Al5": [5.51, 3.43, 1.21], "Al7": [6.61, 0.73, 8.18], "Al8": [10.71, 9.38, 0.49], "Al13": [2.28, 3.66, 0.45], "Al15": [8.39, 3.04, 6.08], "Al18": [1.99, 5.73, 2.72], "Al19": [10.26, 1.67, 8.28], "Al20": [4.15, 7.59, 1.65], "La21": [7.18, 7.32, 2.72], "La22": [0.89, 7.3, 6.65], "La25": [1.25, 10.43, 8.61], "La26": [11.05, 1.22, 0.68], "La29": [5.77, 11.04, 2.19], "La31": [9.04, 7.55, 9.95], "La32": [4.47, 3.89, 8.49], "La33": [3.44, 0.35, 6.34], "La34": [1.48, 3.75, 6.04], "La36": [10.27, 4.88, 8.01], "La37": [10.91, 0.52, 4.99], "La38": [4.77, 4.84, 4.53], "La40": [7.86, 2.44, 10.55], "La41": [8.12, 2.7, 2.88], "O42": [1.14, 5.4, 7.98], "O45": [6.85, 6.57, 9.68], "O46": [0.76, 8.23, 8.74], "O47": [1.81, 5.28, 0.98], "O48": [2.29, 3.66, 10.09], "O49": [6.81, 2.98, 5.26], "O50": [5.54, 11.23, 8.16], "O51": [2.5, 10.14, 6.7], "O54": [2.28, 4.32, 3.77], "O56": [4.72, 2.36, 3.86], "O58": [7.95, 9.26, 6.43], "O60": [9.52, 2.3, 4.95], "O62": [3.31, 10.07, 9.95], "O64": [3.8, 3.01, 1.04], "O65": [8.85, 7.34, 4.67], "O67": [8.93, 2.75, 7.75], "O71": [6.07, 4.2, 11.1], "O72": [3.53, 6.54, 2.89], "O73": [3.63, 3.71, 6.37], "O74": [10.94, 7.67, 11.48], "O75": [9.25, 0.5, 2.28], "O79": [11.07, 12.0, 7.29], "O80": [11.02, 8.97, 5.03], "O81": [8.6, 4.83, 6.01], "O83": [8.17, 6.33, 0.69], "O84": [10.33, 5.45, 10.17], "O85": [7.55, 0.39, 6.78], "O87": [0.76, 10.03, 11.43], "O90": [6.68, 0.59, 4.1], "O91": [5.97, 2.23, 8.85], "O96": [5.5, 6.97, 0.69], "O98": [6.46, 1.92, 1.09], "O99": [0.56, 6.68, 3.04], "O100": [9.25, 4.99, 3.2], "O101": [3.15, 1.67, 8.38], "O103": [6.09, 10.52, -0.15], "O104": [6.13, 4.42, 2.53], "Si105": [5.72, 1.71, 5.02]}}]}